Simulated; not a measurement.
{"formula": "La3SnO2", "space_group": "I4/mmm", "property": "surface energy and work function", "of": {"face": "(1 1 0)", "termination": "half a plane of La, with LaSnO2 at 1.71 Å beneath it as cut"}, "method": {"name": "r²SCAN on a slab", "program": "dft", "known_error": "In our r²SCAN tests, work functions were 0.2 eV too low on average and up to 0.7 (37 faces of 16 crystals), and five elements' mean surface energies within 21% of measurement; compounds' are untested."}, "notes": ["The surface stress is rough: in our test on one face of a metal, it went from 0.8 to 1.9 N/m with the mesh and the thickness.", "The cut leaves half of one plane on each side, and a face that ends in a whole plane can have very different values.", "The cut breaks 19.2 La–La (3.41 to 3.90 Å), 14.4 La–Sn (3.41 to 3.90 Å) and 9.6 La–O (2.50 Å) bonds per nm², for the two new faces together.", "The slab is bare and stoichiometric. A learned potential (PET-OMat) chose its cut and starting positions, from which r²SCAN relaxed it. A reconstruction may have been missed, and no other thickness was tried.", "The values leave out spin–orbit coupling."], "values": {"surface_energy_J_per_m2": 0.91, "work_function_eV": 2.04, "tensile_surface_stress_averaged_over_directions_N_per_m": -0.2, "outer_atoms_move_out_from_slab_middle_A": {"La": -0.42}}, "structure": {"cell": {"a": 4.827, "c": 12.23}, "sites": [["La", "2a", 0, 0, 0], ["La", "4d", 0, 0.5, 0.25], ["Sn", "2b", 0, 0, 0.5], ["O", "4e", 0, 0, 0.1968]], "relaxed_in": "r²SCAN", "starting_structure": "a calculated one from the Alexandria database", "slab": {"atoms": 60, "thickness_A": 17.1, "surface_cell": {"a": 6.83, "b": 12.23, "gamma": 90.0}}}, "ground_state": {"method": "r²SCAN", "program": "dft", "energy_above_hull_meV_per_atom": 16, "magnetic_order": "none"}, "run_times": {"this_property": ["The learned potential PET-OMat, first guess at the structure, which DFT may not use (6 atoms): 8 s on 4 vCPUs (AMD EPYC).", "The learned potential PET-OMat, screening and relaxations of candidate slabs, 3 runs (at most 112 atoms): from 52 s (1 face) to 5.3 min (12 faces) on 16 vCPUs (AMD EPYC), summing to 7.8 min.", "r²SCAN relaxation in a fixed cell, 4 runs (cell with vacuum, 6 steps): from 30 s (18 atoms, 64 k-points) to 93 s (36 atoms, 24 k-points) on 16 vCPUs (AMD EPYC), summing to 4.7 min.", "r²SCAN single point, 7 runs: from 23 s (12 atoms, 704 k-points) to 70 s (36 atoms, 48 k-points, cell with vacuum) on 16 vCPUs (AMD EPYC), summing to 5.0 min.", "r²SCAN single point (6 atoms, 1,584 k-points): 53 s on 4 vCPUs (AMD EPYC).", "Together these used 4.7 vCPU-hours.", "These runs were for 4 cuts of its faces together."]}}